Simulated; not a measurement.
{"formula": "CrNbF6", "space_group": "I4/mmm", "property": "dielectric response", "method": {"name": "r²SCAN+U (U = 1 eV on Cr) finite displacements for the vibrations and the Born charges, by forces and Berry phases, and HSE06 perturbation theory for the electronic permittivity, at 0 K, in its magnetic order", "program": "dft", "known_error": "In our tests of this method on magnetic insulators in which HSE06 gave a value, most of them with a U, the electronic permittivity was typically 5% from the measured one (12 crystals, whose mean errors reached 10%), and the static one typically 7% (15, many measured at room temperature, whose mean errors reached 21%), but no tested crystal had a moment on a 4d or 5d metal."}, "notes": ["Perturbation theory here doesn't take r²SCAN with spin, so the electronic permittivity is HSE06's, on the same structure.", "The indices and the reflectance, at normal incidence, hold well below the gap and above the vibrations, and the polarisability is by Clausius and Mossotti's relation. A single permittivity is a mean over directions, and the single index and the reflectance follow from the mean electronic permittivity. The principal indices are listed lowest first, and the birefringence is their spread.", "Tensors have x along a and y in the plane of a and b, and a Born tensor is that of the atom at its site's listed position, with a row for each direction of the field. An element's sites are numbered in the structure's order.", "The listed frequencies are harmonic, at Γ and transverse, with each degenerate set given once, and a negative one is imaginary. Stability away from Γ wasn't calculated.", "The remaining notes are on the crystal's structure and ground state.", "A real form can lie above another if it is made at high pressure or temperature. DFT can also misrank two forms, as r²SCAN puts rutile above anatase, and hcp Co above bcc.", "r²SCAN+U can choose the wrong magnetic order, or give one to a crystal that really has none."], "caution": "Some of these results are doubtful; see the notes after them.", "structure": {"cell": {"a": 5.659, "c": 8.593}, "sites": [["Cr", "2a", 0, 0, 0], ["Nb", "2b", 0, 0, 0.5], ["F", "4e", 0, 0, 0.2776], ["F", "8h", 0.2474, 0.2474, 0]], "relaxed_in": "r²SCAN+U (U = 1 eV on Cr)", "starting_structure": "a calculated one from the Materials Project"}, "values": {"static_permittivity": null, "electronic_permittivity": 2.17, "ionic_permittivity": null, "refractive_index": 1.47, "principal_refractive_indices": [1.47, 1.472, 1.472], "birefringence": 0.002, "reflectance_below_the_gap": 0.036, "electronic_polarisability_Å3_per_formula_unit": 9.19, "static_permittivity_tensor": null, "electronic_permittivity_tensor": [[2.17, 0, 0], [0, 2.17, 0], [0, 0, 2.16]], "born_charges_e": [{"site": "Cr", "mean": 2.49, "tensor": [[2.7, 0, 0], [0, 2.7, 0], [0, 0, 2.06]]}, {"site": "Nb", "mean": 4.67, "tensor": [[4.54, 0, 0], [0, 4.54, 0], [0, 0, 4.94]]}, {"site": "F1", "mean": -1.19, "tensor": [[-0.57, 0, 0], [0, -0.57, 0], [0, 0, -2.44]]}, {"site": "F2", "mean": -1.19, "tensor": [[-1.53, -1.04, 0], [-1.04, -1.53, 0], [0, 0, -0.53]]}], "infrared_active_frequencies_cm-1": [105, 161, 207, 218, 333, 531, 566], "permittivity_that_each_adds": null, "other_optical_frequencies_cm-1": [-49, -32, 142, 190, 204, 513, 531, 654], "highest_polar_longitudinal_frequency_cm-1": 684}, "ground_state": {"method": "r²SCAN+U", "program": "dft", "energy_above_hull_meV_per_atom": 41, "magnetic_order": "antiferromagnetic"}, "notes_on_the_results": {"notes": ["The static permittivity is too unsure to count as a result. A vibration at Γ is imaginary, at 49i cm⁻¹, so in r²SCAN+U the crystal would distort, unless zero-point motion or heat holds it. The ions' response holds only at a minimum. Moving the atoms along the vibration at 49i cm⁻¹ would lower the space group to I4/m. As calculated, the static permittivity would be 5.73 in the plane of a and b and 5.62 along c, with a mean of 5.69.", "The lowest optical vibration's kinetic energy is 100% F, and the highest one's 100% F.", "By site, the lowest vibration's kinetic energy is 100% F2.", "Where the gap without exact exchange is narrow or closed, as it is here, HSE06's electronic permittivity can be far off.", "The structure's symmetry forbids piezoelectricity.", "For comparison, the crystal was relaxed again and calculated wholly in PBEsol, with a U of 2.8 eV on Cr and 3.5 eV on Nb. Its volume there is 1.0% larger. That gives a mean electronic permittivity of 2.34 and no firm static one, with the lowest vibration at 47i cm⁻¹. That relaxation, and any run in PBEsol with phonons or Berry phases, count in this record's times, but not in its values.", "The remaining notes are on the crystal's structure and ground state.", "Another structure of this formula, one built by analogy with a form of NbVF₆, in space group P-1, lies 9 meV per atom below the crystal.", "The crystal has moments on Nb, which has no U, and in our tests on such compounds the gap in r²SCAN+U was typically a third of HSE06's."]}, "run_times": {"this_property": ["r²SCAN+U finite-difference Γ-point phonons with their ground state (16 atoms, 96 k-points, spin-polarised): 8.1 min on 16 vCPUs (AMD EPYC).", "r²SCAN+U single point with Berry-phase polarisation, 11 runs (16 atoms, 245 k-points, spin-polarised): 47 s to 2.7 min each on 16 vCPUs (AMD EPYC), summing to 15 min.", "HSE06 single point (16 atoms, 36 k-points, spin-polarised): 1.7 min on 16 vCPUs (AMD EPYC).", "HSE06 DFPT permittivity and Born charges with their ground state (16 atoms, 36 k-points, 144-point k-mesh for the field's response in a reduced basis, 18-point k-mesh for the exact exchange in that response, spin-polarised): 52 min on 32 vCPUs (AMD EPYC).", "PBEsol+U single point, 4 runs (16 atoms, 36 k-points, spin-polarised): from 6 s to 8 s (light settings) on 4 vCPUs (AMD EPYC), summing to 29 s.", "PBEsol+U search for the lowest filling of the orbitals, 2 runs (16 atoms, 8 k-points, spin-polarised, light settings): 3 to 22 s each on 4 vCPUs (AMD EPYC).", "PBEsol+U relaxation, 2 runs (16 atoms, 36 k-points, spin-polarised): 14 s (4 steps) and 19 s (8 steps) on 4 vCPUs (AMD EPYC).", "PBEsol+U relaxation (16 atoms, 150 k-points, spin-polarised, 2 steps): 9 s on 16 vCPUs (AMD EPYC).", "PBEsol+U single point with band energies, 2 runs (16 atoms, 150 k-points, spin-polarised): 10 s (bands at 44 k-points) and 10 s (bands at 24 k-points) on 16 vCPUs (AMD EPYC).", "PBEsol+U DFPT Γ-point phonons, permittivity and Born charges with their ground state (16 atoms, 75 k-points, 144-point k-mesh for the field's response in a reduced basis, spin-polarised): 3.9 min on 16 vCPUs (AMD EPYC).", "Together these used 36 vCPU-hours."]}}